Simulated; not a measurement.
{"formula": "Rb2TlBiO4", "space_group": "I-4", "property": "effective masses", "method": {"name": "r²SCAN without spin–orbit coupling or phonons, as the bare bands' conductivity masses, averaged over each edge's carriers at 300 K", "program": "The DFT code and BoltzTraP2 26.3.1", "known_error": "Without spin–orbit coupling, masses in compounds of Tl, Pb, Bi, Po or At can be far off, and in our tests on two lead chalcogenides were about four times the measured ones or more."}, "notes": ["A carrier's mass is the harmonic mean over directions.", "The distance to the next band is the least at one k-point, among the states within 0.1 eV of the edge.", "Spin–orbit coupling on its heavy atoms can change the masses markedly.", "Coordinates of k are in the reciprocal axes of the conventional cell.", "The remaining notes are on the crystal's structure and ground state.", "The gap in r²SCAN is typically 20 to 30% too narrow, by our tests.", "With spin–orbit coupling a gap in r²SCAN is usually too narrow, so it needn't be nearer the real one than the gap without."], "structure": {"cell": {"a": 6.407, "c": 8.413}, "sites": [["Rb", "2a", 0, 0, 0], ["Rb", "2c", 0, 0.5, 0.25], ["Tl", "2b", 0, 0, 0.5], ["Bi", "2d", 0, 0.5, 0.75], ["O", "8g", 0.1649, 0.2491, 0.6218]], "relaxed_in": "r²SCAN", "starting_structure": "a calculated one from the Alexandria database"}, "values": {"electron_mass_mₑ": 1.5, "electron_masses_by_direction_mₑ": {"in the ab plane": 1.1, "along c": 4.4}, "electron_density_of_states_mass_mₑ": 2.5, "effective_density_of_conduction_states_at_300_K_per_cm3": 9.8e+19, "conduction_bottom_at": "zone-boundary point k = (0.5, 0.5, 0.5)", "distance_to_the_next_conduction_band_eV": 1.72, "hole_mass_mₑ": 1.2, "hole_masses_by_direction_mₑ": {"in the ab plane": 1.6, "along c": 0.74}, "hole_density_of_states_mass_mₑ": 1.2, "effective_density_of_valence_states_at_300_K_per_cm3": 3.2e+19, "valence_top_at": "zone-boundary point k = (0, 0, 1)", "distance_to_the_next_valence_band_eV": 1.96}, "ground_state": {"method": "r²SCAN", "program": "dft", "energy_above_hull_meV_per_atom": 99, "magnetic_order": "none"}, "run_times": {"this_property": ["r²SCAN single point with band energies (8 atoms, 4×4×4 k-mesh, bands at 52 k-points): 16 s on 4 vCPUs (Intel Xeon).", "r²SCAN single point with band energies, 4 runs (8 atoms, 4×4×4 k-mesh): from 9 s (bands at 257 k-points) to 20 s (bands at 320 k-points) on 16 vCPUs (Intel Xeon), summing to 54 s.", "BoltzTraP2, band interpolation and Boltzmann transport (8 atoms, 2 bands, 527 irreducible k-points): 4 s on 4 vCPUs (AMD EPYC).", "Together these used 16 vCPU-minutes."]}}